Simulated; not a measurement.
{"formula": "SbF3", "space_group": "P2_12_12_1", "property": "band gap under pressure", "method": {"name": "r²SCAN, from cells of slightly less and more volume with the shape and atoms relaxed, at 0 K", "program": "dft", "known_error": "In our tests of r²SCAN on nine mostly stiff crystals without moments, the gap's dE/d ln V was on average 1.0 eV from the measured one and its dE/dP 7 meV per GPa, though a soft crystal's error per GPa can be many times that."}, "notes": ["The slopes leave out spin–orbit coupling, which can change them.", "The remaining notes are on the crystal's structure and ground state.", "The gap of a halide in r²SCAN is typically 25 to 35% too narrow, by our tests."], "caution": "Some of these results are doubtful; see the notes after them.", "structure": {"cell": {"a": 4.503, "b": 7.565, "c": 7.622}, "sites": [["Sb", "4a", 0.1063, 0.236, 0.2426], ["F", "4a", 0.1439, 0.8394, 0.0761], ["F", "4a", 0.1904, 0.4964, 0.1889], ["F", "4a", 0.2641, 0.229, 0.91]], "relaxed_in": "r²SCAN", "starting_structure": "a calculated one from the Open Quantum Materials Database"}, "values": {"gap_slope_with_pressure_meV_per_GPa": null, "gap_slope_with_log_volume_eV": 0.37, "least_direct_gap_slope_with_log_volume_eV": -0.07, "hydrostatic_bulk_modulus_GPa": null}, "ground_state": {"method": "r²SCAN", "program": "dft", "energy_above_hull_meV_per_atom": 5, "band_gap_eV": 5.24, "band_gap_with_spin_orbit_eV": 5.18, "magnetic_order": "none"}, "notes_on_the_results": {"notes": ["With 2% less and more volume (steps of 0.02 in ln V), and the shape and atoms relaxed, the pressure changes by +0.29 and −0.24 GPa, which is a bulk modulus of 13.0 GPa. Each 1% of volume changes a by 0.48%, b by 0.34% and c by 0.17%. Since layers, chains and molecules are too easily squeezed without dispersion forces, that modulus can't be trusted, and nor can a slope per GPa, so neither counts as a result.", "The r²SCAN gap changes by −8 meV when squeezed and by +6 meV when stretched, so dE/d ln V is 0.37 eV and dE/dP is −28.1 meV per GPa.", "The least direct gap changes by +1 meV when squeezed and by −2 meV when stretched, so its dE/d ln V is −0.07 eV and its dE/dP is 5.1 meV per GPa.", "A slope of under 1 eV in the volume is within the method's error, so even its sign is unsure.", "The remaining notes are on the crystal's structure and ground state.", "The crystal lies 5 meV per atom above another structure of this formula, a measured one (COD 1527327) in space group Ama2, made of separate SbF₃ molecules."]}, "run_times": {"this_property": ["r²SCAN relaxation in a fixed cell, 8 runs (16 atoms, 160 k-points): from 17 s (1 step) to 57 s (7 steps) on 16 vCPUs (Intel Xeon), summing to 4.4 min.", "r²SCAN single point with band energies (16 atoms, 45 k-points, bands at 48 k-points): 36 s on 4 vCPUs (Intel Xeon).", "r²SCAN single point with band energies, 2 runs (16 atoms, 45 k-points, bands at 48 k-points): 10 to 21 s each on 16 vCPUs (Intel Xeon).", "Together these used 81 vCPU-minutes."]}}